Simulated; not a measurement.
{"formula": "PtAsSe", "space_group": "P2_13", "property": "band gap", "method": {"name": "HSE06, without phonons or spin–orbit coupling", "program": "dft", "known_error": "In our tests HSE06 closed several narrow gaps, of up to 0.3 eV, and an optical one of 0.75 eV. A zero can also be false where the real crystal has a lower symmetry."}, "notes": ["The calculation keeps the crystal's symmetry, so it could miss a gap that needs orbitals or charges to order, or atoms to pair."], "values": {"band_gap_eV": 0.0, "band_gap_with_spin_orbit_eV": null}, "structure": {"cell": {"a": 6.14}, "sites": [["Pt", "4a", 0.0095, 0.0095, 0.0095], ["As", "4a", 0.6169, 0.6169, 0.6169], ["Se", "4a", 0.3847, 0.3847, 0.3847]], "relaxed_in": "r²SCAN", "starting_structure": "a calculated one from the Alexandria database"}, "ground_state": {"method": "r²SCAN", "program": "dft", "energy_above_hull_meV_per_atom": 91, "band_gap_eV": 0.0, "band_gap_with_spin_orbit_eV": 0.0, "magnetic_order": "none"}, "notes_on_the_results": {"notes": ["HSE06 with spin–orbit coupling wasn't run, since so plain a metal would have no gap with it either."]}, "run_times": {"this_property": ["HSE06 single point with band energies (12 atoms, 54 k-points, bands at 5 k-points): 68 s on 16 vCPUs (Intel Xeon).", "HSE06 single point (12 atoms, 54 k-points): 50 s on 16 vCPUs (Intel Xeon).", "Together these used 31 vCPU-minutes."]}}